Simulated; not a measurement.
{"formula": "Cu2CdSiSe4", "space_group": "Pmn2_1", "property": "point defect", "of": {"defect": "Cr on Cu's site"}, "method": {"name": "DD-RSH-CAM supercell at one k-point, with the atoms held where r²SCAN left them after a search in PBEsol, and corrected for its size", "program": "Our DFT code for the hybrid's energies, with VASP 6.6.1 for the search and the defect's orbitals, our DFT code for the band gap and the permittivities, and pydefect 0.10.1 for the correction", "known_error": "Only four levels of V to Ni in semiconductors were checked, which were 0.5 eV from measured ones on average and up to 1.2. Those checks against measurement, and any on this hybrid's levels in the notes, took its energies from VASP, and weren't repeated with our DFT code's, which are used here."}, "notes": ["Charges from +3 to −3 were calculated, in a supercell of 48 atoms whose images lie 9.5 Å apart. There, at one mean-value k-point, away from Γ, VASP relaxed 40 defect structures with PBEsol, and then, with r²SCAN, the best at each charge that the defect held. A relaxation stops, often at its first step in the second functional, once it is predicted to gain under 4 meV more in the first or 8 meV in the second, and that gain is counted. One that runs out of steps may have up to 50 meV left. The size correction (after Kumagai and Oba) uses a static permittivity of 10.0 to 11.0 by axis.", "Where Cr has a partly filled d or f shell, its levels are less sure, since its structures and spins are r²SCAN's, and a hybrid too can misplace such a shell.", "Only the nearest neighbours are listed, so longer bonds may be left out.", "The remaining notes are on the crystal's structure and ground state.", "r²SCAN puts Cu's and Ag's filled d levels too high, so such a compound's gap is typically 0.6 to 1.1 eV too narrow, and can close."], "structure": {"cell": {"a": 8.016, "b": 6.809, "c": 6.569}, "sites": [["Cu", "4b", 0.2521, 0.1755, 0], ["Cd", "2a", 0, 0.6514, 0.0052], ["Si", "2a", 0, 0.3218, 0.5073], ["Se", "2a", 0, 0.2924, 0.1576], ["Se", "2a", 0, 0.6474, 0.6003], ["Se", "4b", 0.2277, 0.1572, 0.635]], "relaxed_in": "r²SCAN", "starting_structure": "a calculated one from the Materials Project"}, "values": {"host_band_gap_eV": 2.12, "stable_charges": [1, 0], "transition_levels": [{"charges": "+1/0", "above_valence_band_eV": 1.42, "below_conduction_band_eV": 0.71}]}, "ground_state": {"method": "r²SCAN", "program": "our DFT code", "energy_above_hull_meV_per_atom": 0, "magnetic_order": "none"}, "notes_on_the_results": {"notes": ["VASP then ran DD-RSH-CAM on two of the defect's structures and on the perfect cell, with the atoms held. Those are the states that were stable in r²SCAN or might become so, and the hybrid hasn't tested any other charge. The valence-band top is the perfect cell's highest level, moved by r²SCAN's step from its k-point to the true top, and the gap of 2.1 eV is DD-RSH-CAM's by our DFT code. DD-RSH-CAM's share of exact exchange falls from 100% at short range to 12% at long range, which is the inverse of the crystal's electronic permittivity, and is half way between at 0.4 Å. In our tests DD-RSH-CAM gives Cu₂O its measured gap, but makes those of CuCl, CuBr and CuI 0.5 to 0.8 eV too wide. Our DFT code then ran each of VASP's DD-RSH-CAM supercells again, with its own PAW files, starting from VASP's spins, and sought no other spin. The hybrid's energies and forces, the potentials for its size corrections and the perfect cell's levels are all our DFT code's. VASP's runs give only the shapes and heights of the defect's orbitals, which decide whether a state counts, and the atoms' shares of the spin.", "As the Fermi level rises through the gap, the defect's charge goes from +1 to 0. (+1/0) lies 1.42 eV above the valence-band top and 0.71 eV below the conduction-band bottom. No negative state was found to be stable in the gap.", "Counting from the valence-band top, the study from r²SCAN's energies, in HSE06's gap of 1.6 eV, has (+1/0) at 0.81 eV. That puts (+1/0) 0.76 eV below HSE06's conduction-band bottom.", "At a charge of +1, with four unpaired electrons and 97% of the atoms' spin on one Cr, it has 4 Se at 2.50 to 2.55 Å, where Cu had 4 Se at 2.41 to 2.44 Å. At a charge of 0, with five unpaired electrons and 95% of the atoms' spin on one Cr, it has 4 Se at 2.52 to 2.56 Å, where Cu had 4 Se at 2.41 to 2.44 Å."]}, "run_times": {"this_property": ["Our DFT code, r²SCAN DFPT permittivity and Born charges with their ground state (16 atoms, 120 k-points, further k-points of its own for the field's response): 2.9 min on 16 vCPUs (AMD EPYC).", "Our DFT code, RPA@r²SCAN dielectric matrix at one q-point with its ground state (16 atoms, 2 k-points, 1,496 empty bands, 150 eV screening cutoff): 28 s on 16 vCPUs (AMD EPYC).", "Our DFT code, DD-RSH-CAM single point (16 atoms, 54 k-points): 3.9 min on 16 vCPUs (AMD EPYC).", "Our DFT code, DD-RSH-CAM's screened stand-in single point with band energies (16 atoms, 54 k-points, bands at 1 k-point): 4.4 min on 16 vCPUs (AMD EPYC).", "Our DFT code, r²SCAN single point (16 atoms, 36 k-points): 22 s on 4 vCPUs (AMD EPYC).", "Our DFT code, HSE06 single point with band energies (16 atoms, 54 k-points, bands at 1 k-point): 3.5 min on 16 vCPUs (AMD EPYC).", "Our DFT code, r²SCAN single point with band energies (16 atoms, 54 k-points, bands at 4 k-points): 33 s on 4 vCPUs (AMD EPYC).", "Our DFT code, r²SCAN DFPT Γ-point phonons, permittivity and Born charges with their ground state (16 atoms, 120 k-points, further k-points of its own for the field's response): 5.0 min on 16 vCPUs (AMD EPYC).", "pydefect, finite-size charge corrections, 45 runs: 2 to 4 s each on 4 vCPUs, summing to 96 s.", "Our DFT code, DD-RSH-CAM single point of a supercell, 3 runs (48 atoms, 1 k-point): from 5.9 min to 29 min (spin-polarised) on 4 vCPUs (Intel Xeon), summing to 44 min.", "Its runs, timed or not, include those on the perfect crystal, and the semilocal search for the defect's structures."]}}